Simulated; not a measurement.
{"formula": "MgMoF6", "space_group": "C2/m", "property": "refractive index and optical absorption", "method": {"name": "r²SCAN+U+rVV10 by independent particles, moved to HSE06's gap, without excitons, local fields, phonons or spin–orbit coupling", "program": "dft", "known_error": "We have no test on magnets, and in our tests on 54 other crystals with direct gaps over 1.2 eV, it missed the refractive index measured below the gap by 3% on average."}, "notes": ["In a magnet one shift for all transitions is crude, and those within an ion's own shell, which colour many such crystals, are missing. Local fields would lower the index and the absorption most for light polarised perpendicular to its layers. In our tests on four layered semiconductors, that index less the one within the layers was 0.2 to 0.6 too high, so a large birefringence may be half the real one, and a small one many times too small or of the wrong sign.", "The onsets share the error of HSE06's gap. In our one test on a magnet of a 4d or 5d metal HSE06's gap was about 2 eV wider than the measured one, and in 44 magnetic insulators of 3d metals it missed by 0.7 eV on average.", "The remaining notes are on the crystal's structure and ground state.", "r²SCAN+U+rVV10 can choose the wrong magnetic order, or give one to a crystal that really has none."], "caution": "The crystal's structure or ground state is in some doubt; see the notes after the results.", "values": {"refractive_index_at_long_wavelengths": 1.58, "electronic_permittivity": 2.51, "refractive_index_at_589_nm": 1.6, "refractive_index_at_589_nm_by_polarisation": {"along b": 1.56, "at 37° from c": 1.61, "at 49° from a": 1.64}, "birefringence_at_long_wavelengths": 0.075, "birefringence_at_589_nm": 0.079, "abbe_number": null, "onset_of_direct_absorption_at_1_per_μm_eV": 4.75, "onset_above_band_gap_eV": 2.44, "onset_of_direct_absorption_at_10_per_μm_eV": 5.51, "direct_absorption_at_589_nm_per_μm": 0, "efficiency_of_an_ideal_solar_cell_0.5_μm_thick_by_direct_absorption_percent": 1.1}, "structure": {"cell": {"a": 5.009, "b": 8.136, "c": 5.009, "beta": 102.42}, "sites": [["Mg", "2a", 0, 0, 0], ["Mo", "2d", 0, 0.5, 0.5], ["F", "4i", 0.2526, 0, 0.7493], ["F", "8j", 0.2489, 0.3492, 0.7474]], "relaxed_in": "r²SCAN+U+rVV10 (U = 2.7 eV on Mo)", "starting_structure": "a calculated one from the Alexandria database"}, "ground_state": {"method": "r²SCAN+U+rVV10", "program": "dft", "energy_above_hull_meV_per_atom": 59, "magnetic_order": "antiferromagnetic"}, "notes_on_the_results": {"notes": ["Every transition is moved up by 0.41 eV, which makes the least direct gap 2.33 eV, as in HSE06. That is also its band gap, to within 0.02 eV.", "The transition across r²SCAN+U+rVV10's least direct gap is forbidden or nearly so: its Kane energy 2|p|²/m is under 0.01 eV. No transition at that point up to 3.0 eV higher has a mean Kane energy of 1 eV.", "Direct absorption that is under 1 per μm, but can still matter in a thick piece, begins at the least direct gap of 2.33 eV.", "Some polarisation reaches 1 per μm at 2.68 eV, and each has done so by 4.95 eV. But they don't all reach it at once until 5.25 eV.", "Up to 9 eV, the mean ε₂, smoothed by 0.1 eV, has peaks of 1.5 at 5.7 eV, 1.2 at 6.8 eV and 1.1 at 7.9 eV.", "The mean index rises by 0.0163 from 656 to 486 nm, for an Abbe number of 37.1, which doesn't count, since the crystal absorbs at or near those wavelengths.", "Sunlight (AM1.5G) offers 8.7 mA/cm² above the band gap of 2.31 eV, of which a film 500 nm thick on a mirror, with no reflection at its front, absorbs 0.6. With only the radiative loss of a perfect absorber with that gap, a film's efficiency would be 1.1%.", "The remaining notes are on the crystal's structure and ground state.", "The crystal lies 59 meV per atom above another structure of this formula, one from the Materials Project in space group R-3.", "The gap in r²SCAN+U+rVV10 may be too narrow, but a U on Mo or W can also open a gap in a crystal that is really a metal."]}, "run_times": {"this_property": ["HSE06 single point with band energies, 2 runs (16 atoms, 36 k-points, bands at 4 k-points, spin-polarised): 38 to 39 s each on 16 vCPUs (Intel Xeon).", "PBEsol+U single point, 2 runs (16 atoms, 12 k-points, spin-polarised): 3 to 4 s each on 4 vCPUs (AMD EPYC).", "PBEsol+U search for the lowest filling of the orbitals (16 atoms, 12 k-points, spin-polarised, light settings): 14 s on 4 vCPUs (AMD EPYC).", "r²SCAN+U+rVV10 single point with independent-particle optics (16 atoms, 243 k-points, 121 bands, k·p interpolation between the k-points, spin-polarised): 1.9 min on 16 vCPUs (Intel Xeon).", "r²SCAN+U+rVV10 single point with independent-particle optics (16 atoms, 243 k-points, 1 k-point for the optics, 33 empty bands, spin-polarised): 25 s on 16 vCPUs (Intel Xeon).", "Together these used 60 vCPU-minutes."]}}